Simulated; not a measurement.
{"formula": "Zr2V17", "space_group": "R-3m", "property": "orbital make-up of the electronic states", "method": {"name": "r²SCAN, with Löwdin's projections of the states", "program": "our DFT code", "known_error": "In our tests on 61 crystals, our DFT code and VASP agreed within 0.05 eV on a centre and 1 point on a share nine times in ten, but another choice of orbitals often changes a share by 10 to 60% of itself, and typically moves a centre by 0.1 eV, or by 0.3 for an early metal's d and 0.7 for a metal's p."}, "notes": ["Our DFT code projects the states on free atoms' orbitals, made orthogonal by Löwdin's method, and our own script averages over energy, so counts and shares are approximate.", "A shell's centre is the mean energy of the middle 80% of its filled states, over all its element's atoms, and its marks are the means around their 10% and 90% points. Its count includes its share of the bonds, so a formally empty shell has one too.", "Energies are from the Fermi level, and states are counted down to −17 eV. A shell may have gaps between its marks, so its centre is a mean and needn't be a level. Weight in a distant band can pull a mark far out, and the centre too.", "Densities of states are of both spins, and are converged to about 5%, except beside narrow peaks and in dips. Those at the Fermi level are averaged over about 0.1 eV, so beside a steep edge they take in its tail.", "The rest of the states lies in shells that aren't named, such as most elements' outer s, or in no orbital, as between the atoms. Most metals' empty p shells aren't projected on, so their neighbours' counts and shares take in part of that weight.", "The remaining notes are on the crystal's structure and ground state.", "r²SCAN can give a metal moments that are too large, or that the real one lacks, and can choose the wrong order."], "structure": {"cell": {"a": 8.856, "c": 12.438}, "sites": [["Zr", "6c", 0, 0, 0.3346], ["V", "6c", 0, 0, 0.0947], ["V", "9d", 0.5, 0, 0.5], ["V", "18f", 0.3051, 0, 0], ["V", "18h", 0.1625, 0.8375, 0.4815]], "relaxed_in": "r²SCAN", "starting_structure": "a calculated one from the Alexandria database"}, "values": {"filled_shells": {"Zr 4d": {"electrons_per_atom": 3.1, "centre_eV": -1.44, "lower_mark_eV": -3.1, "upper_mark_eV": -0.3}, "V 3d": {"electrons_per_atom": 4.0, "centre_eV": -1.38, "lower_mark_eV": -2.9, "upper_mark_eV": -0.3}}, "states_at_the_fermi_level_per_eV_per_atom": 0.88, "mean_states_per_eV_per_atom_in_ranges_from_the_fermi_level": {"−1.5 to 0 eV": 1.66, "−0.3 to 0 eV": 1.22, "0 to 0.3 eV": 0.67, "0 to 1.5 eV": 1.06}, "shares_at_the_fermi_level_percent": {"V 3d": 81, "Zr 4d": 7, "the rest": 12}, "states_at_the_fermi_level_per_eV_per_atom_of_its_element": {"Zr 4d": 0.57, "V 3d": 0.8}}, "ground_state": {"method": "r²SCAN", "program": "our DFT code", "energy_above_hull_meV_per_atom": 111, "magnetic_order": "ferrimagnetic"}, "notes_on_the_results": {"notes": ["Within 1.5 eV of the Fermi level the density of states, per eV and atom and averaged over about 0.1 eV, is highest (2.17) at −0.85 eV. It stays above half of that from −1.98 to −0.08 eV, which reaches beyond those 1.5 eV. Within 1.5 eV of the Fermi level it is lowest (0.61) at +0.20 eV."]}, "run_times": {"this_property": ["Our DFT code, r²SCAN single point with density of states (19 atoms, 6×6×6 k-mesh, 10×10×10 k-mesh for the density of states, spin-polarised): 2.0 min on 16 vCPUs (Intel Xeon)."]}}